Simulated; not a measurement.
{"formula": "NaV2O4", "space_group": "Pmmn", "property": "a calculation that gave no result", "of": {"calculation": "a fit to the energies of spin orders", "settings": {"transition": "Curie"}}, "method": {"name": "a fit to the energies of spin orders, for the crystal as relaxed in r²SCAN+U (U = 1 eV on V)", "program": "The DFT code for the ground state"}, "notes": ["The remaining notes are on the crystal's structure and ground state.", "A real form can lie above another if it is made at high pressure or temperature. DFT can also misrank two forms, as r²SCAN puts rutile above anatase, and hcp Co above bcc.", "In our tests on oxides, the gap in r²SCAN with a U missed measured ones by 0.5 eV on average, and was about as often too wide as too narrow.", "r²SCAN+U can choose the wrong magnetic order, or give one to a crystal that really has none."], "caution": "The crystal's structure or ground state is in some doubt; see the notes after the results.", "structure": {"origin_choice": 2, "cell": {"a": 5.981, "b": 11.267, "c": 4.948}, "sites": [["Na", "2a", 0.25, 0.25, 0.1561], ["Na", "2b", 0.25, 0.75, 0.4704], ["V", "4c", 0, 0, 0], ["V", "4e", 0.25, 0.01, 0.5168], ["O", "4e", 0.25, 0.0977, 0.8257], ["O", "4e", 0.25, 0.5824, 0.1808], ["O", "8g", 0.0058, 0.5929, 0.6631]], "relaxed_in": "r²SCAN+U (U = 1 eV on V)", "starting_structure": "a calculated one from the Materials Project"}, "ground_state": {"method": "r²SCAN+U", "program": "dft", "energy_above_hull_meV_per_atom": 35, "magnetic_order": "ferromagnetic", "kind_of_order_is_decided_in_this_method": false}, "notes_on_the_results": {"notes": ["The calculation in r²SCAN+U (U = 1 eV on V) gave no ordering temperature. The couplings were to be fitted to the energies of collinear orders. 14 runs were made, in cells of up to 56 atoms, of which 3 are left out, for moments that changed their sizes or directions. The k-meshes have 32 to 60 points. That leaves too few to fix the couplings, so there are no values. Spins that turn over or change size with their order don't follow a Heisenberg model.", "The remaining notes are on the crystal's structure and ground state.", "Another structure of this formula, one from the Materials Project in space group Pnma, lies 35 meV per atom below the crystal.", "The magnetic order is undecided, since the lowest states are too close to rank with confidence.", "The gap depends on the order: in r²SCAN+U and on the same k-points, another state, with opposed spins and no net moment, has a gap that is 0.08 eV wider."]}, "run_times": {"this_calculation": ["r²SCAN+U single point, 14 runs (spin-polarised): from 9 s (28 atoms, 60 k-points) to 87 s (56 atoms, 45 k-points) on 16 vCPUs (AMD EPYC), summing to 9.8 min."]}}